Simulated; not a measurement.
{"formula": "Ca3SbN", "space_group": "Pm-3m", "property": "relaxed structure and formation energy", "method": {"name": "r²SCAN", "program": "dft", "known_error": "On compounds other than oxides and halides in our tests, it missed measured formation enthalpies by 0.06 eV per atom and volumes by 1.6% on average. Its competing phases and elements may have used one too. Put on one zero, their energies agreed within 0.13 meV per atom in nine of ten, but about one magnetic run in fifty ended in another state."}, "notes": ["A learned potential took the relaxation's first steps, and DFT finished it. No distortion of lower symmetry was looked for, except any that an order of spins or orbitals brings, so the crystal may be unstable against one.", "The values with spin–orbit coupling rest on a further run, with no atom moved. All the others leave it out.", "The hull is built from a list of measured and predicted phases of these elements, in the same method. Most of those were relaxed by a learned potential and then loosely by DFT, which in a few left the potential's cell as it was.", "The formation energy is relative to fcc Ca, rhombohedral Sb and N₂ molecules.", "The relaxed crystal is itself among the listed phases, one from the Materials Project.", "With spin–orbit coupling a gap in r²SCAN is usually too narrow, so it needn't be nearer the real one than the gap without."], "caution": "Some of these results are doubtful; see the notes after them.", "structure": {"cell": {"a": 4.846}, "sites": [["Ca", "3c", 0, 0.5, 0.5], ["Sb", "1a", 0, 0, 0], ["N", "1b", 0.5, 0.5, 0.5]], "relaxed_in": "r²SCAN", "before_relaxation": {"source": "a calculated one from the Materials Project", "space_group": "Pm-3m", "cell": {"a": 4.86}, "sites": [["Ca", "3c", 0, 0.5, 0.5], ["Sb", "1a", 0, 0, 0], ["N", "1b", 0.5, 0.5, 0.5]]}}, "values": {"formation_energy_eV_per_atom": -1.299, "energy_above_hull_meV_per_atom": 0, "cohesive_energy_eV_per_atom": 4.02, "band_gap_eV": 0.74, "gap_is_direct": true, "least_direct_gap_eV": 0.74, "density_g_per_cm3": 3.73, "volume_Å3_per_atom": 22.77, "magnetic_order": "none", "formation_energy_with_spin_orbit_eV_per_atom": -1.298, "band_gap_with_spin_orbit_eV": 0.64, "least_direct_gap_with_spin_orbit_eV": 0.64, "dimensions_of_bonding": 3, "is_polar": false, "nearest_neighbours_Å": {"Ca–N": 2.42, "Ca–Sb": 3.43}, "neighbours": {"Ca": "2 N at 2.42 Å (180° apart), 8 Ca at 3.43 Å and 4 Sb at 3.43 Å", "Sb": "12 Ca at 3.43 Å [cuboctahedron]", "N": "6 Ca at 2.42 Å [NCa₆ octahedron]"}, "lowest_mixture_of_other_formulas": [{"formula": "Ca7Sb3N2", "space_group": "I4/mmm", "share_of_atoms": 0.8, "formation_energy_eV_per_atom": -1.237, "structure_is_from": "Alexandria"}, {"formula": "Ca2N", "space_group": "R-3m", "share_of_atoms": 0.2, "formation_energy_eV_per_atom": -0.897, "structure_is_from": "the Materials Project"}], "energy_above_that_mixture_meV_per_atom": -130}, "measured": ["Measured: volume 22.87 Å³/atom (diffraction)."], "notes_on_the_results": {"notes": ["Learned potentials relaxed some other structures of this formula and put them higher, and DFT didn't calculate them, so one may still be lower. Of those with another symmetry than this one, the nearest is in space group P6_3/mmc, and is estimated to lie about 85 meV per atom higher.", "No moments survive from a start with parallel spins.", "The band gap is direct, at Γ.", "Without spin–orbit coupling, a narrow gap in r²SCAN of a compound of Sb, Te, Hg or Tl can be too wide as well as too narrow."]}, "run_times": {"relaxation_and_ground_state": ["The learned potential PET-MAD, first guess at the structure, which DFT may not use (5 atoms): 10 s on 4 vCPUs (AMD EPYC).", "r²SCAN single point, 3 runs (5 atoms): from 3 s (5×5×5 k-mesh) to 4 s (500 k-points) on 4 vCPUs, summing to 11 s.", "r²SCAN relaxation (5 atoms, 256 k-points, 4 steps): 6 s on 4 vCPUs (Intel Xeon 6975P-C).", "r²SCAN single point with band energies, 2 runs (5 atoms, 256 k-points): 4 s (bands at 3 k-points) and 6 s (bands at 72 k-points) on 4 vCPUs.", "r²SCAN+SOC single point with band energies (5 atoms, 5×5×5 k-mesh, bands at 7 k-points): 11 s on 4 vCPUs (Intel Xeon Platinum 8259CL).", "r²SCAN+SOC single point with band energies (5 atoms, 5×5×5 k-mesh, with a search for the band edges over many further k-points): 6 s on 16 vCPUs (AMD EPYC).", "Together these used 4.8 vCPU-minutes."]}}